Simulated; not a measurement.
{"formula": "ZrV", "space_group": "P4/nmm", "property": "magnetocrystalline anisotropy and orbital moments", "method": {"name": "r²SCAN with spin–orbit coupling, in the projected form, by second variation, summed by tetrahedra", "program": "dft", "known_error": "On 20 ferromagnetic metals in our tests, given their measured structures and orders, it had the measured easy direction for 16 and the anisotropy constant within a factor of two for 10, but another order can reverse its sign. r²SCAN has no unique form for spins that can tilt. On 60 random magnets with small cells, in the DFT code but with smearing, older PAW data and coarser k-meshes, the spin–orbit part in its multicollinear form, which we trust less, differed from the projected form's by a median of 21%, and had the other sign for 6. In the projected form, second variation came within 10% of self-consistent runs for 56 of the 58 of those that had both."}, "notes": ["In the calculated order, spins are opposed in all of the V–V pairs at 2.66 Å and in none at 3.34 Å. The real crystal's pattern can be another.", "The anisotropy is for 0 K, and includes the dipolar energy. We haven't tested the orbital moments against measurements.", "The remaining notes are on the crystal's structure and ground state.", "r²SCAN can give a metal moments that are too large, or that the real one lacks, and can choose the wrong order.", "r²SCAN's large moments on V made several metals' volumes over 5% too large in our tests."], "values": {"anisotropy_constant_MJ_per_m3": -0.86, "anisotropy_energy_meV_per_magnetic_atom": -0.21, "easy_plane_at_right_angles_to": "c", "direction_is_clear_of_the_k_point_error": true, "orbital_moments_μB": {"spins along c": {"Zr": -0.005, "V": -0.02}, "spins along a": {"Zr": 0.002, "V": -0.034}}}, "structure": {"origin_choice": 2, "cell": {"a": 3.341, "c": 6.873}, "sites": [["Zr", "2c", 0.25, 0.25, 0.1541], ["V", "2c", 0.25, 0.25, 0.5894]], "relaxed_in": "r²SCAN", "starting_structure": "a calculated one from the Open Quantum Materials Database"}, "ground_state": {"method": "r²SCAN", "program": "dft", "energy_above_hull_meV_per_atom": null, "magnetic_order": "antiferromagnetic"}, "notes_on_the_results": {"notes": ["Spin–orbit coupling is added to the collinear state by second variation. In r²SCAN the spin moments within atomic spheres are Zr ±0.04, V ±1.88 μB.", "The spins lie in the plane at right angles to c. Along c they cost 0.205 meV per magnetic atom more, so K = −0.86 MJ/m³, to within about 0.03 from the k-points and how they are summed.", "In meV per magnetic atom, the energy along a less that along c is made of −0.195 from spin–orbit coupling in second variation with smearing, +0.002 from removing the smearing and −0.012 from the dipolar fields between the atoms (without a sample's shape). Half the change in each element's spin–orbit energy is Zr −0.196, V +0.002. That splits what two elements cause together equally between them, and would add up to the first part if second order were exact.", "Orbital moments are means over a site's atoms, projected on orthogonalised (Löwdin) atomic orbitals, in second variation, and positive where parallel to the atom's spin.", "The dipolar part is summed over the spin density of the run without spin–orbit coupling. It leaves out each atom's field on itself, taking an atom to be all the points that lie nearest to it. With touching spheres as the atoms, it would be −0.009 meV per magnetic atom, in place of −0.012.", "In its projected form, r²SCAN sees the spin density only along the direction that is being tested, so a tilt of the spins away from that direction has no exchange field.", "The finest k-mesh has 3,888 points. The directions' energies are summed on it by tetrahedra, which have no smearing but converge more slowly with the k-mesh. The density, the spin and orbital moments and the elements' shares have a Gaussian smearing of 0.1 eV. The PAW data and the cutoff, of 429 eV, are the defaults of the DFT code.", "The remaining notes are on the crystal's structure and ground state.", "The energy above the hull isn't given."]}, "run_times": {"this_property": ["r²SCAN single point (4 atoms, 486 k-points, spin-polarised): 10 s on 4 vCPUs (Intel Xeon).", "NumPy and SciPy, dipolar sum over the spin density: 1 s on 4 vCPUs (Intel Xeon).", "r²SCAN single point with force-theorem magnetic anisotropy, continued from the converged state (4 atoms, 486 k-points, 3,888-point k-mesh for the non-self-consistent bands, spin-polarised): 70 s on 4 vCPUs (Intel Xeon).", "Together these used 5.4 vCPU-minutes."]}}